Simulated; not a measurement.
{"formula": "Ga7BN8", "space_group": "Cm", "property": "electronic permittivity and Born charges", "method": {"name": "HSE06 perturbation theory, with the ions held, on the structure from r²SCAN", "program": "dft", "known_error": "In our tests of HSE06 on 19 crystals without moments, the electronic permittivity was typically 2% from the measured one, and at worst 35% too low."}, "notes": ["Those differ slightly, which adds to the error of any difference between the runs, and can by itself fail a check.", "The indices and the reflectance, at normal incidence, hold well below the gap and above the vibrations, and the polarisability is by Clausius and Mossotti's relation. A single permittivity is a mean over directions, and the single index and the reflectance follow from the mean electronic permittivity. The principal indices are listed lowest first, and the birefringence is their spread.", "Tensors have x along a and y in the plane of a and b, and a Born tensor is that of the atom at its site's listed position, with a row for each direction of the field. An element's sites are numbered in the structure's order.", "The structure's stability wasn't tested in HSE06.", "The remaining notes are on the crystal's structure and ground state.", "The gap in r²SCAN is typically 20 to 30% too narrow, by our tests."], "caution": "Some of these results are doubtful; see the notes after them.", "structure": {"cell": {"a": 10.127, "b": 6.215, "c": 7.377, "beta": 133.1}, "sites": [["Ga", "2a", 0, 0, 0], ["Ga", "2a", 0.0972, 0, 0.6761], ["Ga", "2a", 0.5184, 0, 0.0025], ["Ga", "4b", 0.2661, 0.2506, 0.5136], ["Ga", "4b", 0.3446, 0.2446, 0.1737], ["B", "2a", 0.5934, 0, 0.6744], ["N", "2a", 0.3287, 0, 0.0038], ["N", "2a", 0.4301, 0, 0.6711], ["N", "2a", 0.792, 0, 0.9683], ["N", "2a", 0.9101, 0, 0.6752], ["N", "4b", 0.0777, 0.2775, 0.5267], ["N", "4b", 0.1548, 0.2452, 0.1754]], "relaxed_in": "r²SCAN", "starting_structure": "an ordered model of a disordered alloy, made by putting other elements into a structure from the Materials Project or the Crystallography Open Database and relaxing it with the learned potential PET-OMat"}, "values": {"electronic_permittivity": 5.17, "refractive_index": 2.27, "principal_refractive_indices": [2.262, 2.267, 2.291], "birefringence": 0.03, "reflectance_below_the_gap": 0.151, "electronic_polarisability_Å3_per_formula_unit": 23.5, "electronic_permittivity_tensor": [[5.25, 0, 0.01], [0, 5.14, 0], [0.01, 0, 5.12]], "born_charges_e": [{"site": "Ga1", "mean": 2.64, "tensor": [[2.7, 0, 0.18], [0, 2.62, 0], [0.05, 0, 2.6]]}, {"site": "Ga2", "mean": 2.62, "tensor": [[2.64, 0, 0.07], [0, 2.71, 0], [0.08, 0, 2.52]]}, {"site": "Ga3", "mean": 2.67, "tensor": [[2.81, 0, 0.01], [0, 2.63, 0], [-0.09, 0, 2.56]]}, {"site": "Ga4", "mean": 2.65, "tensor": [[2.75, -0.13, -0.08], [-0.11, 2.57, 0.02], [0.04, 0.02, 2.63]]}, {"site": "Ga5", "mean": 2.7, "tensor": [[2.83, -0.06, -0.02], [-0.07, 2.58, -0.07], [-0.04, -0.06, 2.69]]}, {"site": "B", "mean": 2.46, "tensor": [[2.45, 0, -0.05], [0, 2.49, 0], [-0.01, 0, 2.44]]}, {"site": "N1", "mean": -2.68, "tensor": [[-2.73, 0, 0.02], [0, -2.64, 0], [-0.01, 0, -2.67]]}, {"site": "N2", "mean": -2.61, "tensor": [[-3.13, 0, 0.03], [0, -2.35, 0], [-0.05, 0, -2.34]]}, {"site": "N3", "mean": -2.62, "tensor": [[-2.57, 0, -0.2], [0, -2.34, 0], [-0.24, 0, -2.95]]}, {"site": "N4", "mean": -2.67, "tensor": [[-2.78, 0, 0.05], [0, -2.64, 0], [0.04, 0, -2.58]]}, {"site": "N5", "mean": -2.58, "tensor": [[-2.5, 0.2, 0.09], [0.2, -2.77, -0.26], [0.12, -0.23, -2.46]]}, {"site": "N6", "mean": -2.68, "tensor": [[-2.78, -0.02, -0.04], [-0.09, -2.61, 0.01], [-0.01, 0.01, -2.65]]}]}, "ground_state": {"method": "r²SCAN", "program": "dft", "energy_above_hull_meV_per_atom": 136, "magnetic_order": "none"}, "notes_on_the_results": {"notes": ["The field's k-mesh was a little too coarse. So HSE06's response is corrected by two thirds of the change that r²SCAN shows from that mesh to a converged one, since HSE06's electronic permittivity changed by about that share in our tests. Uncorrected, the mean electronic permittivity is 5.09."]}, "run_times": {"this_property": ["HSE06 single point (16 atoms, 3×3×3 k-mesh): 14 s on 16 vCPUs (AMD EPYC).", "HSE06 DFPT permittivity and Born charges with their ground state (16 atoms, 3×3×3 k-mesh): 5.0 min on 16 vCPUs (AMD EPYC).", "r²SCAN DFPT permittivity and Born charges with their ground state (16 atoms, 3×3×3 k-mesh): 25 s on 16 vCPUs (AMD EPYC).", "r²SCAN DFPT permittivity and Born charges with their ground state (16 atoms, 100 k-points, 100-point k-mesh for the density and further k-points of its own for the field's response): 20 s on 16 vCPUs (AMD EPYC).", "Together these used 96 vCPU-minutes."]}}